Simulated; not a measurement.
{"series": "Reduction of Ce(IV) with n × sulfate, at a net charge of +4 − 2n, to Ce(III), with no proton", "what_changes": "the number of ligands, n", "about": "These values are gathered from the members' own records, and the series may have further members that aren't given here. A pair of members is compared in the methods that have both. The methods disagree on it if two put it in opposite orders, each by more than any stated margin, and it's otherwise too close to tell if one is within that margin. Signs are counted likewise. A percentage is null where the mean size is within the margin. Agreement between methods doesn't show that they're right.", "quantities": [{"quantity": "standard potential against the hydrogen electrode, in V, with 12 outer waters", "methods_and_checks": ["Single points in def2-TZVPD and SMD water, with any CCSD(T) in a local approximation (DLPNO) and near its basis limit, on B3LYP-D4's structures and vibrations of the lowest forms that a learned potential proposed, at 25 °C. Any CCSD(T) has ωB97M-V's outer waters. All methods share their arrangements, which scatter by about 6 kJ/mol a solute, so small differences between members may be chance. Against 76 potentials that were measured, or follow from measured constants, ωB97M-V's values with 12 outer waters were 0.20 V off on average (34% of their mean size), with a mean error of +0.12. The other methods' average misses were: PBE0-D3(BJ) 0.19, r²SCAN-D4 0.31, CCSD(T) 0.08 (on 12). Between like-charged cases that differ only in the ion or the ligand, the 104 changes were off by 35% of their measured mean size, and 96% of the 83 of 0.2 V or more had the right sign. Within one oxidation state, the 46 changes were off by 14% of their measured mean size, and 100% of the 35 of 0.2 V or more had the right sign. The check of ωB97M-V, whose marks were 0.3 V, 50% and 85%, was passed."], "members": [{"member": "n = 1", "note": "[Ce(SO₄)(H₂O)₇]²⁺ + e⁻ ⇌ [Ce(SO₄)(H₂O)₇]⁺.", "ωB97M-V": 2.02, "PBE0-D3(BJ)": 2.11, "r²SCAN-D4": 1.0}, {"member": "n = 2", "note": "[Ce(SO₄)₂(H₂O)₅] + H₂O + e⁻ ⇌ [Ce(SO₄)₂(H₂O)₆]⁻.", "ωB97M-V": 1.86, "PBE0-D3(BJ)": 1.77, "r²SCAN-D4": 0.75}], "agreement": {"margin": 0.05, "all methods": {"on_each_member's_sign": {"agree": 2, "disagree": 0}, "on_each_pair's_order": {"agree": 1, "disagree": 0}}, "PBE0-D3(BJ) against ωB97M-V": {"on_each_member's_sign": {"agree": 2, "disagree": 0}, "on_each_pair's_order": {"agree": 1, "disagree": 0}, "mean_difference": 0.0, "mean_absolute_difference_as_percent_of_the_mean_size": 4.6, "mean_absolute_difference_in_changes_between_members_as_percent_of_their_mean_size": 112.5}, "r²SCAN-D4 against ωB97M-V": {"on_each_member's_sign": {"agree": 2, "disagree": 0}, "on_each_pair's_order": {"agree": 1, "disagree": 0}, "mean_difference": -1.06, "mean_absolute_difference_as_percent_of_the_mean_size": 54.9, "mean_absolute_difference_in_changes_between_members_as_percent_of_their_mean_size": 56.3}}}, {"quantity": "standard potential against the hydrogen electrode, in V, with no outer waters", "methods_and_checks": ["Single points in def2-TZVPD and SMD water, with any CCSD(T) in a local approximation (DLPNO) and near its basis limit, on B3LYP-D4's structures and vibrations of the lowest forms that a learned potential proposed, at 25 °C. Each species' form was chosen by ωB97M-V, allowing for outer waters, and so needn't be its lowest without them, or in another method. Against 76 potentials that were measured, or follow from measured constants, ωB97M-V's values with no outer waters were 0.47 V off on average (83% of their mean size), with a mean error of +0.43. The other methods' average misses were: PBE0-D3(BJ) 0.36, r²SCAN-D4 0.27, LC-ωPBE-D3(BJ) 0.44, CCSD(T) 0.29 (on 12). Between like-charged cases that differ only in the ion or the ligand, the 104 changes were off by 29% of their measured mean size, and 99% of the 83 of 0.2 V or more had the right sign. Within one oxidation state, the 46 changes were off by 18% of their measured mean size, and 100% of the 35 of 0.2 V or more had the right sign. The check of ωB97M-V, whose marks were 0.3 V, 50% and 85%, was missed."], "members": [{"member": "n = 1", "note": "[Ce(SO₄)(H₂O)₇]²⁺ + e⁻ ⇌ [Ce(SO₄)(H₂O)₇]⁺.", "ωB97M-V": 2.3, "PBE0-D3(BJ)": 2.19, "r²SCAN-D4": 1.11, "LC-ωPBE-D3(BJ)": 2.65}, {"member": "n = 2", "note": "[Ce(SO₄)₂(H₂O)₅] + H₂O + e⁻ ⇌ [Ce(SO₄)₂(H₂O)₆]⁻.", "ωB97M-V": 1.84, "PBE0-D3(BJ)": 1.62, "r²SCAN-D4": 0.62, "LC-ωPBE-D3(BJ)": 2.1}], "agreement": {"margin": 0.05, "all methods": {"on_each_member's_sign": {"agree": 2, "disagree": 0}, "on_each_pair's_order": {"agree": 1, "disagree": 0}}, "PBE0-D3(BJ) against ωB97M-V": {"on_each_member's_sign": {"agree": 2, "disagree": 0}, "on_each_pair's_order": {"agree": 1, "disagree": 0}, "mean_difference": -0.165, "mean_absolute_difference_as_percent_of_the_mean_size": 8.0, "mean_absolute_difference_in_changes_between_members_as_percent_of_their_mean_size": 23.9}, "r²SCAN-D4 against ωB97M-V": {"on_each_member's_sign": {"agree": 2, "disagree": 0}, "on_each_pair's_order": {"agree": 1, "disagree": 0}, "mean_difference": -1.21, "mean_absolute_difference_as_percent_of_the_mean_size": 58.2, "mean_absolute_difference_in_changes_between_members_as_percent_of_their_mean_size": 6.5}, "LC-ωPBE-D3(BJ) against ωB97M-V": {"on_each_member's_sign": {"agree": 2, "disagree": 0}, "on_each_pair's_order": {"agree": 1, "disagree": 0}, "mean_difference": 0.305, "mean_absolute_difference_as_percent_of_the_mean_size": 14.7, "mean_absolute_difference_in_changes_between_members_as_percent_of_their_mean_size": 19.6}}}]}